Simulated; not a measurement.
{"formula": "Fr2NaRuF6", "space_group": "Fm-3m", "property": "band gap", "method": {"name": "HSE06, without phonons or spin–orbit coupling", "program": "dft", "known_error": "In our one test on a magnet of a 4d or 5d metal HSE06's gap was about 2 eV wider than the measured one, and in 44 magnetic insulators of 3d metals it missed by 0.7 eV on average."}, "notes": ["Excitations within a partly filled d shell can absorb light far below this gap.", "Spin–orbit coupling, which is left out, may change this gap.", "An atomic sphere holds only a third to three quarters of a 4d or 5d ion's spin.", "The remaining notes are on the crystal's structure and ground state.", "Nearly all the compounds of Fr from which the hull is built are copies of like elements' compounds, so a missing competing phase is likelier than usual.", "The magnetic orders were compared without spin–orbit coupling, which is strong on Ru, and can change which is lowest.", "r²SCAN can choose the wrong magnetic order, or give one to a crystal that really has none."], "caution": "The crystal's structure or ground state is in some doubt; see the notes after the results.", "values": {"band_gap_eV": 2.66, "gap_type": "direct", "valence_top_at": "X", "conduction_bottom_at": "X", "least_direct_gap_eV": 2.66, "band_gap_with_spin_orbit_eV": null, "sizes_of_the_largest_moments_within_atomic_spheres_μB": {"Ru": 0.66}}, "structure": {"cell": {"a": 8.892}, "sites": [["Fr", "8c", 0.25, 0.25, 0.25], ["Na", "4a", 0, 0, 0], ["Ru", "4b", 0.5, 0.5, 0.5], ["F", "24e", 0.2723, 0, 0]], "relaxed_in": "r²SCAN", "starting_structure": "a guess, made by putting other elements into another crystal's structure, with its cell estimated from like compounds, by learned potentials and a fit to DFT's volumes"}, "ground_state": {"method": "r²SCAN", "program": "dft", "energy_above_hull_meV_per_atom": 10, "band_gap_eV": 0.8, "band_gap_with_spin_orbit_eV": 0.79, "magnetic_order": "ferromagnetic", "kind_of_order_is_decided_in_this_method": false}, "notes_on_the_results": {"notes": ["Both edges belong to the minority spin.", "HSE06 with spin–orbit coupling isn't set up here for magnets. The change that the coupling makes in r²SCAN would leave a gap of 2.64 eV, but what it does to this partly filled shell there needn't hold in HSE06.", "The remaining notes are on the crystal's structure and ground state.", "The magnetic order is undecided, since the lowest states are too close to rank with confidence.", "The gap depends on the order: in r²SCAN and on the same k-points, another state, with opposed spins and no net moment, has a gap that is 0.06 eV wider.", "A distortion to a lower symmetry strains the crystal by up to 0.6% and shifts atoms by up to 0.04 Å, which is averaged out in the structure that is given."]}, "run_times": {"this_property": ["HSE06 single point with band energies (10 atoms, 75 k-points, bands at 4 k-points, spin-polarised): 13 s on 32 vCPUs (AMD EPYC)."]}}